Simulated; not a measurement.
{"material": "amorphous Si₀.₆Mg₀.₄O₀.₉₇N₀.₄₂ on GaN", "family": "amorphous insulators on GaN and silicon carbide", "design": {"channel": "GaN", "host": "Si", "guest": "Mg", "share": 0.4, "nitrogen": 0.3}, "what": "one periodic stack of amorphous Si₀.₆Mg₀.₄O₀.₉₇N₀.₄₂ and GaN(0001), with two interfaces", "formula": "Ga120Mg23H18N146O61Si34", "method": "Quenched from the melt with the learned potential PET-MAD, and partly relaxed in r²SCAN with the channel's inner planes held. The barriers use this stack's line-up, HSE06 edges for the channel, and dielectric-dependent PBE0 edges for the vibrating glass. The channel is two mirrored halves, whose backs are capped with hydrogen and face each other across a gap.", "check_against_measurements": {"summary": "Barriers for holes were compared with 18 photoemission values from three groups, mostly of simple oxides on GaN. A change of insulator within one group's values was 0.63 eV off, against 1.03 eV for predicting no change, but among the metal oxides alone it was hardly better than predicting no change. Barriers for electrons failed the same check (1.6 eV off, no better than no change), and oxynitrides, the interface's own dipole and the other properties are unchecked.", "properties": {"barrier for holes": {"bar": "missed, with an error in a change of 0.63 eV, where 0.5 was allowed and predicting no change gives 1.03", "least_change_taken_as_resolved": "0.65 eV"}}, "failed": {"barrier for electrons": "an error in a change of 1.63 eV, against a bar of 0.50 and 1.60 for predicting no change"}}, "known_limit": "Against 12 measured cases on GaN and SiC, ten of this method's conduction edges were within about 0.8 eV, as often high as low. MgO's was about 3 eV too low, and that of an oxide of Al and Ti 1.5 eV too high. So a change in the barrier for electrons between insulators was no better than predicting none.", "caveats": ["By our own rule, a cell is partly crystallised if its cations' strongest Bragg peak is over half a perfect crystal's. Glassy ones have 0.15 to 0.4 of it, and some lie between.", "The hybrid's gaps of these glasses can miss those of real films by about 2 eV either way. Silica's is 9.9 eV against a measured 8.9 (Afanas'ev and Stesmans, 2000), and MgO's barriers on GaN are 2.3 eV for holes and 0.1 for electrons, against a measured 1.2 and 2.8 (Supardan and colleagues, 2019)."], "against_photoemission": "This very pair wasn't compared. In the check's SiO₂ on GaN, the barrier for holes is within 0.1 eV of the median of 2 series of measurements (whose values span 1.2 eV). Nitrogen moves the valence edge, and this design may miss by another amount.", "quench_ps": 14.1, "partly_crystallised": false, "strongest_bragg_peak_of_the_cations": 0.187, "barriers_ev": {"electrons": 2.426, "holes": 0.619}, "r2scan_gap_at_one_k_point_ev": 1.041, "largest_force_left_ev_angstrom": 0.069, "structure_from_learned_potential": {"lattice_angstrom": [[9.567, 5.524, 0.0], [-9.567, 5.524, 0.0], [0.0, 0.0, 47.272]], "sites_fractional": [["Ga", 0.9973, 0.4938, 0.5969], ["Ga", 0.1779, 0.8371, 0.5942], ["Ga", 0.9983, 0.9893, 0.5946], ["Ga", 0.1673, 0.3342, 0.5935], ["Ga", 0.3325, 0.666, 0.5928], ["Ga", 0.3343, 0.1661, 0.5869], ["Ga", 0.5023, 0.5038, 0.5904], ["Ga", 0.6688, 0.8321, 0.5965], ["Ga", 0.5041, 0.997, 0.5907], ["Ga", 0.669, 0.3335, 0.5938], ["Ga", 0.835, 0.6645, 0.5925], ["Ga", 0.8426, 0.1698, 0.5921], ["N", 0.163, 0.6645, 0.5808], ["N", 0.3394, 0.0026, 0.5785], ["N", 0.1642, 0.1616, 0.5812], ["N", 0.3332, 0.4977, 0.5794], ["N", 0.5031, 0.8307, 0.5791], ["N", 0.5019, 0.3328, 0.5797], ["N", 0.6714, 0.6699, 0.5789], ["N", 0.8378, 0.9989, 0.5808], ["N", 0.6716, 0.1687, 0.5805], ["N", 0.8345, 0.4974, 0.5803], ["N", 0.0059, 0.8292, 0.58], ["N", 0.0035, 0.3356, 0.5787], ["Ga", 0.1652, 0.6656, 0.5393], ["Ga", 0.3334, 0.9984, 0.5371], ["Ga", 0.1641, 0.1659, 0.5383], ["Ga", 0.3327, 0.4999, 0.5382], ["Ga", 0.5009, 0.8319, 0.5384], ["Ga", 0.502, 0.3346, 0.5375], ["Ga", 0.6682, 0.6687, 0.5382], ["Ga", 0.8333, 0.9989, 0.5391], ["Ga", 0.6679, 0.1676, 0.5385], ["Ga", 0.8348, 0.5001, 0.5389], ["Ga", 0.0009, 0.8325, 0.5387], ["Ga", 0.0003, 0.3347, 0.5383], ["N", 0.0, 0.5, 0.5251], ["N", 0.1667, 0.8333, 0.5251], ["N", 0.0, 0.0, 0.5251], ["N", 0.1667, 0.3333, 0.5251], ["N", 0.3333, 0.6667, 0.5251], ["N", 0.3333, 0.1667, 0.5251], ["N", 0.5, 0.5, 0.5251], ["N", 0.6667, 0.8333, 0.5251], ["N", 0.5, 0.0, 0.5251], ["N", 0.6667, 0.3333, 0.5251], ["N", 0.8333, 0.6667, 0.5251], ["N", 0.8333, 0.1667, 0.5251], ["Ga", 0.0, 0.5, 0.4836], ["Ga", 0.1667, 0.8333, 0.4836], ["Ga", 0.0, 0.0, 0.4836], ["Ga", 0.1667, 0.3333, 0.4836], ["Ga", 0.3333, 0.6667, 0.4836], ["Ga", 0.3333, 0.1667, 0.4836], ["Ga", 0.5, 0.5, 0.4836], ["Ga", 0.6667, 0.8333, 0.4836], ["Ga", 0.5, 0.0, 0.4836], ["Ga", 0.6667, 0.3333, 0.4836], ["Ga", 0.8333, 0.6667, 0.4836], ["Ga", 0.8333, 0.1667, 0.4836], ["N", 0.1667, 0.6667, 0.4701], ["N", 0.3333, 1.0, 0.4701], ["N", 0.1667, 0.1667, 0.4701], ["N", 0.3333, 0.5, 0.4701], ["N", 0.5, 0.8333, 0.4701], ["N", 0.5, 0.3333, 0.4701], ["N", 0.6667, 0.6667, 0.4701], ["N", 0.8333, 1.0, 0.4701], ["N", 0.6667, 0.1667, 0.4701], ["N", 0.8333, 0.5, 0.4701], ["N", 0.0, 0.8333, 0.4701], ["N", 1.0, 0.3333, 0.4701], ["Ga", 0.1667, 0.6667, 0.4287], ["Ga", 0.3333, 1.0, 0.4287], ["Ga", 0.1667, 0.1667, 0.4287], ["Ga", 0.3333, 0.5, 0.4287], ["Ga", 0.5, 0.8333, 0.4287], ["Ga", 0.5, 0.3333, 0.4287], ["Ga", 0.6667, 0.6667, 0.4287], ["Ga", 0.8333, 1.0, 0.4287], ["Ga", 0.6667, 0.1667, 0.4287], ["Ga", 0.8333, 0.5, 0.4287], ["Ga", 0.0, 0.8333, 0.4287], ["Ga", 1.0, 0.3333, 0.4287], ["N", 0.0, 0.5, 0.4152], ["N", 0.1667, 0.8333, 0.4152], ["N", 0.0, 0.0, 0.4152], ["N", 0.1667, 0.3333, 0.4152], ["N", 0.3333, 0.6667, 0.4152], ["N", 0.3333, 0.1667, 0.4152], ["N", 0.5, 0.5, 0.4152], ["N", 0.6667, 0.8333, 0.4152], ["N", 0.5, 0.0, 0.4152], ["N", 0.6667, 0.3333, 0.4152], ["N", 0.8333, 0.6667, 0.4152], ["N", 0.8333, 0.1667, 0.4152], ["Ga", 0.0, 0.5, 0.3738], ["Ga", 0.1667, 0.8333, 0.3738], ["Ga", 0.0, 0.0, 0.3738], ["Ga", 0.1667, 0.3333, 0.3738], ["Ga", 0.3333, 0.6667, 0.3738], ["Ga", 0.3333, 0.1667, 0.3738], ["Ga", 0.5, 0.5, 0.3738], ["Ga", 0.6667, 0.8333, 0.3738], ["Ga", 0.5, 0.0, 0.3738], ["Ga", 0.6667, 0.3333, 0.3738], ["Ga", 0.8333, 0.6667, 0.3738], ["Ga", 0.8333, 0.1667, 0.3738], ["N", 0.1667, 0.6667, 0.3602], ["N", 0.3333, 1.0, 0.3602], ["N", 0.1667, 0.1667, 0.3602], ["N", 0.3333, 0.5, 0.3602], ["N", 0.5, 0.8333, 0.3602], ["N", 0.5, 0.3333, 0.3602], ["N", 0.6667, 0.6667, 0.3602], ["N", 0.8333, 1.0, 0.3602], ["N", 0.6667, 0.1667, 0.3602], ["N", 0.8333, 0.5, 0.3602], ["N", 0.0, 0.8333, 0.3602], ["N", 1.0, 0.3333, 0.3602], ["H", 0.3333, 1.0, 0.3387], ["H", 0.1667, 0.1667, 0.3387], ["H", 0.3333, 0.5, 0.3387], ["H", 0.5, 0.8333, 0.3387], ["H", 0.6667, 0.6667, 0.3387], ["H", 0.6667, 0.1667, 0.3387], ["H", 0.8333, 0.5, 0.3387], ["H", 0.0, 0.8333, 0.3387], ["H", 1.0, 0.3333, 0.3387], ["Ga", 0.9962, 0.5007, 0.0004], ["Ga", 0.1702, 0.835, 0.0007], ["Ga", 0.0009, 0.0054, 0.0008], ["Ga", 0.1667, 0.3455, 0.0002], ["Ga", 0.3366, 0.6716, 0.0055], ["Ga", 0.3299, 0.1657, 0.0005], ["Ga", 0.4973, 0.4955, 0.9953], ["Ga", 0.6668, 0.8349, 0.9995], ["Ga", 0.5006, 0.0036, 0.0018], ["Ga", 0.6628, 0.3323, 0.9998], ["Ga", 0.8328, 0.6694, 0.001], ["Ga", 0.8269, 0.1694, 0.9975], ["N", 0.1642, 0.6661, 0.0141], ["N", 0.3317, 0.0001, 0.0141], ["N", 0.1642, 0.1745, 0.0132], ["N", 0.3354, 0.5037, 0.0148], ["N", 0.5034, 0.8381, 0.0153], ["N", 0.4962, 0.3336, 0.0129], ["N", 0.6634, 0.6667, 0.0125], ["N", 0.8331, 0.0041, 0.0123], ["N", 0.6664, 0.1696, 0.0147], ["N", 0.8298, 0.5014, 0.0136], ["N", 0.0037, 0.8392, 0.0137], ["N", 0.9931, 0.3328, 0.0132], ["Ga", 0.1655, 0.6662, 0.0556], ["Ga", 0.3333, 0.0002, 0.0553], ["Ga", 0.1665, 0.1681, 0.0548], ["Ga", 0.3343, 0.4993, 0.0554], ["Ga", 0.5018, 0.8348, 0.056], ["Ga", 0.4999, 0.3344, 0.0542], ["Ga", 0.665, 0.6659, 0.0542], ["Ga", 0.833, 0.001, 0.0543], ["Ga", 0.6675, 0.1676, 0.0552], ["Ga", 0.8323, 0.4997, 0.0549], ["Ga", 0.0006, 0.8343, 0.0551], ["Ga", 0.9986, 0.3325, 0.0546], ["N", 0.0, 0.5, 0.0685], ["N", 0.1667, 0.8333, 0.0685], ["N", 0.0, 0.0, 0.0685], ["N", 0.1667, 0.3333, 0.0685], ["N", 0.3333, 0.6667, 0.0685], ["N", 0.3333, 0.1667, 0.0685], ["N", 0.5, 0.5, 0.0685], ["N", 0.6667, 0.8333, 0.0685], ["N", 0.5, 0.0, 0.0685], ["N", 0.6667, 0.3333, 0.0685], ["N", 0.8333, 0.6667, 0.0685], ["N", 0.8333, 0.1667, 0.0685], ["Ga", 0.0, 0.5, 0.1099], ["Ga", 0.1667, 0.8333, 0.1099], ["Ga", 0.0, 0.0, 0.1099], ["Ga", 0.1667, 0.3333, 0.1099], ["Ga", 0.3333, 0.6667, 0.1099], ["Ga", 0.3333, 0.1667, 0.1099], ["Ga", 0.5, 0.5, 0.1099], ["Ga", 0.6667, 0.8333, 0.1099], ["Ga", 0.5, 0.0, 0.1099], ["Ga", 0.6667, 0.3333, 0.1099], ["Ga", 0.8333, 0.6667, 0.1099], ["Ga", 0.8333, 0.1667, 0.1099], ["N", 0.1667, 0.6667, 0.1234], ["N", 0.3333, 1.0, 0.1234], ["N", 0.1667, 0.1667, 0.1234], ["N", 0.3333, 0.5, 0.1234], ["N", 0.5, 0.8333, 0.1234], ["N", 0.5, 0.3333, 0.1234], ["N", 0.6667, 0.6667, 0.1234], ["N", 0.8333, 1.0, 0.1234], ["N", 0.6667, 0.1667, 0.1234], ["N", 0.8333, 0.5, 0.1234], ["N", 0.0, 0.8333, 0.1234], ["N", 1.0, 0.3333, 0.1234], ["Ga", 0.1667, 0.6667, 0.1648], ["Ga", 0.3333, 1.0, 0.1648], ["Ga", 0.1667, 0.1667, 0.1648], ["Ga", 0.3333, 0.5, 0.1648], ["Ga", 0.5, 0.8333, 0.1648], ["Ga", 0.5, 0.3333, 0.1648], ["Ga", 0.6667, 0.6667, 0.1648], ["Ga", 0.8333, 1.0, 0.1648], ["Ga", 0.6667, 0.1667, 0.1648], ["Ga", 0.8333, 0.5, 0.1648], ["Ga", 0.0, 0.8333, 0.1648], ["Ga", 1.0, 0.3333, 0.1648], ["N", 0.0, 0.5, 0.1784], ["N", 0.1667, 0.8333, 0.1784], ["N", 0.0, 0.0, 0.1784], ["N", 0.1667, 0.3333, 0.1784], ["N", 0.3333, 0.6667, 0.1784], ["N", 0.3333, 0.1667, 0.1784], ["N", 0.5, 0.5, 0.1784], ["N", 0.6667, 0.8333, 0.1784], ["N", 0.5, 0.0, 0.1784], ["N", 0.6667, 0.3333, 0.1784], ["N", 0.8333, 0.6667, 0.1784], ["N", 0.8333, 0.1667, 0.1784], ["Ga", 0.0, 0.5, 0.2198], ["Ga", 0.1667, 0.8333, 0.2198], ["Ga", 0.0, 0.0, 0.2198], ["Ga", 0.1667, 0.3333, 0.2198], ["Ga", 0.3333, 0.6667, 0.2198], ["Ga", 0.3333, 0.1667, 0.2198], ["Ga", 0.5, 0.5, 0.2198], ["Ga", 0.6667, 0.8333, 0.2198], ["Ga", 0.5, 0.0, 0.2198], ["Ga", 0.6667, 0.3333, 0.2198], ["Ga", 0.8333, 0.6667, 0.2198], ["Ga", 0.8333, 0.1667, 0.2198], ["N", 0.1667, 0.6667, 0.2333], ["N", 0.3333, 1.0, 0.2333], ["N", 0.1667, 0.1667, 0.2333], ["N", 0.3333, 0.5, 0.2333], ["N", 0.5, 0.8333, 0.2333], ["N", 0.5, 0.3333, 0.2333], ["N", 0.6667, 0.6667, 0.2333], ["N", 0.8333, 1.0, 0.2333], ["N", 0.6667, 0.1667, 0.2333], ["N", 0.8333, 0.5, 0.2333], ["N", 0.0, 0.8333, 0.2333], ["N", 1.0, 0.3333, 0.2333], ["H", 0.3333, 1.0, 0.2549], ["H", 0.1667, 0.1667, 0.2549], ["H", 0.3333, 0.5, 0.2549], ["H", 0.5, 0.8333, 0.2549], ["H", 0.6667, 0.6667, 0.2549], ["H", 0.6667, 0.1667, 0.2549], ["H", 0.8333, 0.5, 0.2549], ["H", 0.0, 0.8333, 0.2549], ["H", 1.0, 0.3333, 0.2549], ["O", 0.4788, 0.5372, 0.8414], ["O", 0.0696, 0.4956, 0.7445], ["N", 0.7902, 0.3974, 0.7599], ["O", 0.9993, 0.6762, 0.9162], ["O", 0.8574, 0.1849, 0.6319], ["Si", 0.3457, 0.2934, 0.9419], ["O", 0.988, 0.3216, 0.9009], ["O", 0.137, 0.4237, 0.9639], ["O", 0.3736, 0.0643, 0.879], ["O", 0.4625, 0.616, 0.6855], ["O", 0.421, 0.141, 0.6587], ["Si", 0.0084, 0.3232, 0.6456], ["Si", 0.5632, 0.0444, 0.7015], ["N", 0.9979, 0.9819, 0.8643], ["O", 0.621, 0.7358, 0.7363], ["Si", 0.4895, 0.4916, 0.6896], ["O", 0.2256, 0.7316, 0.8924], ["Mg", 0.3867, 0.9522, 0.8436], ["Si", 0.8108, 0.5424, 0.7801], ["Si", 0.2214, 0.1969, 0.7912], ["N", 0.809, 0.1749, 0.9563], ["O", 0.7025, 0.5068, 0.8075], ["O", 0.1879, 0.1096, 0.6518], ["N", 0.9712, 0.9506, 0.721], ["O", 0.0595, 0.1037, 0.809], ["Si", 0.512, 0.8416, 0.9507], ["Si", 0.1499, 0.0627, 0.9421], ["Mg", 0.5174, 0.4696, 0.8037], ["Si", 0.9434, 0.4031, 0.8174], ["Si", 0.0081, 0.6805, 0.9504], ["O", 0.9363, 0.5349, 0.8038], ["O", 0.3832, 0.3494, 0.6738], ["Mg", 0.6877, 0.0181, 0.6468], ["Mg", 0.3198, 0.2564, 0.7397], ["N", 0.5135, 0.9916, 0.962], ["O", 0.4231, 0.6834, 0.8715], ["Si", 0.5325, 0.7074, 0.8466], ["O", 0.7725, 0.2907, 0.8266], ["O", 0.7979, 0.9673, 0.7581], ["Si", 0.7286, 0.2956, 0.7294], ["Si", 0.2276, 0.8201, 0.6995], ["Mg", 0.1137, 0.6995, 0.7606], ["N", 0.5193, 0.8988, 0.7629], ["N", 0.9812, 0.3243, 0.7904], ["O", 0.1399, 0.3213, 0.6314], ["O", 0.8149, 0.7517, 0.9007], ["N", 0.5665, 0.154, 0.7274], ["O", 0.6648, 0.1286, 0.6752], ["Si", 0.0184, 0.3201, 0.8682], ["O", 0.6462, 0.5286, 0.6767], ["Si", 0.7372, 0.1352, 0.8379], ["O", 0.6352, 0.5281, 0.9622], ["Si", 0.5533, 0.5778, 0.7486], ["Mg", 0.8956, 0.0858, 0.7201], ["Si", 0.6529, 0.5024, 0.6427], ["N", 0.2073, 0.8712, 0.7327], ["N", 0.6429, 0.2944, 0.9601], ["Mg", 0.8534, 0.7985, 0.7485], ["O", 0.6119, 0.1437, 0.9125], ["O", 0.6956, 0.8044, 0.8572], ["Mg", 0.9668, 0.3602, 0.9391], ["O", 0.9364, 0.6972, 0.7684], ["Si", 0.3138, 0.1829, 0.6752], ["Si", 0.2921, 0.5205, 0.9504], ["Si", 0.2997, 0.4038, 0.8363], ["O", 0.8863, 0.6051, 0.866], ["O", 0.6069, 0.3193, 0.87], ["Si", 0.9314, 0.3701, 0.7605], ["Si", 0.6446, 0.1506, 0.948], ["Mg", 0.0861, 0.6436, 0.8615], ["N", 0.2248, 0.8816, 0.6341], ["O", 0.2439, 0.6645, 0.7832], ["O", 0.8586, 0.2392, 0.7368], ["O", 0.1877, 0.278, 0.7655], ["O", 0.4438, 0.9955, 0.8042], ["Mg", 0.0203, 0.4652, 0.7031], ["Mg", 0.7769, 0.3241, 0.6629], ["Si", 0.3005, 0.6801, 0.8148], ["Si", 0.1259, 0.9638, 0.7144], ["N", 0.3339, 0.3028, 0.8156], ["N", 0.0251, 0.4498, 0.8488], ["Mg", 0.3974, 0.0182, 0.7595], ["N", 0.2609, 0.1297, 0.7079], ["O", 0.0039, 0.0185, 0.9589], ["Si", 0.0276, 0.1205, 0.8438], ["Mg", 0.8363, 0.018, 0.9425], ["O", 0.8001, 0.6368, 0.6323], ["Mg", 0.2155, 0.4689, 0.7747], ["N", 0.4656, 0.8376, 0.9169], ["O", 0.37, 0.6846, 0.9646], ["O", 0.1643, 0.8003, 0.9605], ["N", 0.8971, 0.1612, 0.8491], ["Si", 0.54, 0.9257, 0.7975], ["Si", 0.3911, 0.9831, 0.6517], ["Mg", 0.1633, 0.65, 0.6493], ["Si", 0.8364, 0.8851, 0.8792], ["O", 0.2882, 0.5494, 0.917], ["Si", 0.628, 0.4112, 0.9402], ["O", 0.6918, 0.5779, 0.7588], ["Si", 0.6386, 0.8905, 0.7441], ["O", 0.4813, 0.3368, 0.9222], ["O", 0.3243, 0.6661, 0.6307], ["Mg", 0.1986, 0.0879, 0.8851], ["N", 0.1604, 0.2871, 0.8579], ["N", 0.4848, 0.7761, 0.8189], ["N", 0.66, 0.8353, 0.9585], ["O", 0.6621, 0.3642, 0.6339], ["N", 0.9883, 0.4652, 0.637], ["O", 0.9725, 0.526, 0.9609], ["O", 0.7965, 0.9692, 0.9022], ["O", 0.8931, 0.7191, 0.9623], ["Si", 0.8591, 0.6288, 0.8978], ["Mg", 0.8096, 0.7982, 0.6527], ["Si", 0.3471, 0.6967, 0.8993], ["O", 0.1499, 0.96, 0.9183], ["O", 0.1645, 0.6561, 0.6909], ["O", 0.2404, 0.755, 0.8354], ["O", 0.2921, 0.1239, 0.7728], ["N", 0.6704, 0.8371, 0.636], ["N", 0.1138, 0.8708, 0.6829], ["O", 0.4379, 0.5323, 0.7727], ["Mg", 0.895, 0.1105, 0.7876], ["O", 0.2021, 0.2094, 0.9213], ["Mg", 0.2845, 0.8905, 0.9213], ["O", 0.9828, 0.9104, 0.6324], ["Si", 0.5484, 0.1655, 0.8804], ["N", 0.4001, 0.9202, 0.6853], ["Si", 0.1216, 0.9398, 0.6507], ["Mg", 0.7281, 0.7092, 0.9427], ["O", 0.5225, 0.5128, 0.6293], ["O", 0.511, 0.9982, 0.6297], ["Mg", 0.6316, 0.9802, 0.8944], ["O", 0.2603, 0.5133, 0.8201], ["N", 0.5976, 0.0643, 0.8598], ["O", 0.4792, 0.4533, 0.724], ["O", 0.7422, 0.5009, 0.916], ["Mg", 0.7406, 0.4437, 0.8433], ["O", 0.8079, 0.3943, 0.702], ["N", 0.2978, 0.1456, 0.9616], ["O", 0.9932, 0.3041, 0.6796], ["N", 0.3701, 0.432, 0.961], ["O", 0.7064, 0.0361, 0.8091], ["Mg", 0.483, 0.6768, 0.648], ["O", 0.6557, 0.9653, 0.7127]]}, "structure_after_r2scan": {"lattice_angstrom": [[9.567, 5.524, 0.0], [-9.567, 5.524, 0.0], [0.0, 0.0, 47.272]], "sites_fractional": [["Ga", 0.9985, 0.4954, 0.5958], ["Ga", 0.1781, 0.8361, 0.594], ["Ga", 0.9979, 0.9885, 0.5949], ["Ga", 0.1665, 0.333, 0.5938], ["Ga", 0.3338, 0.6655, 0.5931], ["Ga", 0.3345, 0.1659, 0.588], ["Ga", 0.5028, 0.503, 0.5909], ["Ga", 0.6699, 0.8312, 0.5973], ["Ga", 0.5039, 0.9964, 0.5912], ["Ga", 0.6699, 0.3335, 0.5944], ["Ga", 0.8352, 0.6645, 0.5931], ["Ga", 0.8415, 0.1698, 0.592], ["N", 0.1657, 0.6652, 0.5802], ["N", 0.34, 0.003, 0.5786], ["N", 0.1643, 0.1608, 0.5812], ["N", 0.3335, 0.4966, 0.5796], ["N", 0.5042, 0.8308, 0.5794], ["N", 0.5024, 0.3321, 0.5799], ["N", 0.6718, 0.6692, 0.5792], ["N", 0.838, 0.9989, 0.581], ["N", 0.6707, 0.1684, 0.5805], ["N", 0.8337, 0.4976, 0.5801], ["N", 0.0057, 0.8286, 0.5799], ["N", 0.0035, 0.3346, 0.5784], ["Ga", 0.1657, 0.6658, 0.5392], ["Ga", 0.3337, 0.9988, 0.5375], ["Ga", 0.1642, 0.1659, 0.5387], ["Ga", 0.3327, 0.4998, 0.5385], ["Ga", 0.5011, 0.832, 0.5387], ["Ga", 0.5019, 0.3344, 0.538], ["Ga", 0.6684, 0.6689, 0.5386], ["Ga", 0.8332, 0.9988, 0.5394], ["Ga", 0.6677, 0.1677, 0.5388], ["Ga", 0.8344, 0.5002, 0.5391], ["Ga", 0.0006, 0.8322, 0.5388], ["Ga", 0.0004, 0.3344, 0.5383], ["N", 0.0, 0.5, 0.5251], ["N", 0.1667, 0.8333, 0.5251], ["N", 0.0, 0.0, 0.5251], ["N", 0.1667, 0.3333, 0.5251], ["N", 0.3333, 0.6667, 0.5251], ["N", 0.3333, 0.1667, 0.5251], ["N", 0.5, 0.5, 0.5251], ["N", 0.6667, 0.8333, 0.5251], ["N", 0.5, 0.0, 0.5251], ["N", 0.6667, 0.3333, 0.5251], ["N", 0.8333, 0.6667, 0.5251], ["N", 0.8333, 0.1667, 0.5251], ["Ga", 0.0, 0.5, 0.4836], ["Ga", 0.1667, 0.8333, 0.4836], ["Ga", 0.0, 0.0, 0.4836], ["Ga", 0.1667, 0.3333, 0.4836], ["Ga", 0.3333, 0.6667, 0.4836], ["Ga", 0.3333, 0.1667, 0.4836], ["Ga", 0.5, 0.5, 0.4836], ["Ga", 0.6667, 0.8333, 0.4836], ["Ga", 0.5, 0.0, 0.4836], ["Ga", 0.6667, 0.3333, 0.4836], ["Ga", 0.8333, 0.6667, 0.4836], ["Ga", 0.8333, 0.1667, 0.4836], ["N", 0.1667, 0.6667, 0.4701], ["N", 0.3333, 1.0, 0.4701], ["N", 0.1667, 0.1667, 0.4701], ["N", 0.3333, 0.5, 0.4701], ["N", 0.5, 0.8333, 0.4701], ["N", 0.5, 0.3333, 0.4701], ["N", 0.6667, 0.6667, 0.4701], ["N", 0.8333, 1.0, 0.4701], ["N", 0.6667, 0.1667, 0.4701], ["N", 0.8333, 0.5, 0.4701], ["N", 0.0, 0.8333, 0.4701], ["N", 1.0, 0.3333, 0.4701], ["Ga", 0.1667, 0.6667, 0.4287], ["Ga", 0.3333, 1.0, 0.4287], ["Ga", 0.1667, 0.1667, 0.4287], ["Ga", 0.3333, 0.5, 0.4287], ["Ga", 0.5, 0.8333, 0.4287], ["Ga", 0.5, 0.3333, 0.4287], ["Ga", 0.6667, 0.6667, 0.4287], ["Ga", 0.8333, 1.0, 0.4287], ["Ga", 0.6667, 0.1667, 0.4287], ["Ga", 0.8333, 0.5, 0.4287], ["Ga", 0.0, 0.8333, 0.4287], ["Ga", 1.0, 0.3333, 0.4287], ["N", 0.0, 0.5, 0.4152], ["N", 0.1667, 0.8333, 0.4152], ["N", 0.0, 0.0, 0.4152], ["N", 0.1667, 0.3333, 0.4152], ["N", 0.3333, 0.6667, 0.4152], ["N", 0.3333, 0.1667, 0.4152], ["N", 0.5, 0.5, 0.4152], ["N", 0.6667, 0.8333, 0.4152], ["N", 0.5, 0.0, 0.4152], ["N", 0.6667, 0.3333, 0.4152], ["N", 0.8333, 0.6667, 0.4152], ["N", 0.8333, 0.1667, 0.4152], ["Ga", 0.0, 0.5, 0.3738], ["Ga", 0.1667, 0.8333, 0.3738], ["Ga", 0.0, 0.0, 0.3738], ["Ga", 0.1667, 0.3333, 0.3738], ["Ga", 0.3333, 0.6667, 0.3738], ["Ga", 0.3333, 0.1667, 0.3738], ["Ga", 0.5, 0.5, 0.3738], ["Ga", 0.6667, 0.8333, 0.3738], ["Ga", 0.5, 0.0, 0.3738], ["Ga", 0.6667, 0.3333, 0.3738], ["Ga", 0.8333, 0.6667, 0.3738], ["Ga", 0.8333, 0.1667, 0.3738], ["N", 0.1667, 0.6667, 0.3602], ["N", 0.3333, 1.0, 0.3602], ["N", 0.1667, 0.1667, 0.3602], ["N", 0.3333, 0.5, 0.3602], ["N", 0.5, 0.8333, 0.3602], ["N", 0.5, 0.3333, 0.3602], ["N", 0.6667, 0.6667, 0.3602], ["N", 0.8333, 1.0, 0.3602], ["N", 0.6667, 0.1667, 0.3602], ["N", 0.8333, 0.5, 0.3602], ["N", 0.0, 0.8333, 0.3602], ["N", 1.0, 0.3333, 0.3602], ["H", 0.3333, 1.0, 0.3387], ["H", 0.1667, 0.1667, 0.3387], ["H", 0.3333, 0.5, 0.3387], ["H", 0.5, 0.8333, 0.3387], ["H", 0.6667, 0.6667, 0.3387], ["H", 0.6667, 0.1667, 0.3387], ["H", 0.8333, 0.5, 0.3387], ["H", 0.0, 0.8333, 0.3387], ["H", 1.0, 0.3333, 0.3387], ["Ga", 0.9967, 0.4998, 0.0002], ["Ga", 0.1691, 0.834, 0.0003], ["Ga", 0.9999, 0.0043, 0.0009], ["Ga", 0.1672, 0.3443, 0.0001], ["Ga", 0.3355, 0.6703, 0.0057], ["Ga", 0.3288, 0.164, 0.0004], ["Ga", 0.4967, 0.4938, 0.9953], ["Ga", 0.665, 0.8333, 0.9993], ["Ga", 0.4999, 0.002, 0.0019], ["Ga", 0.6623, 0.3309, 0.9998], ["Ga", 0.8324, 0.6685, 0.0009], ["Ga", 0.8262, 0.1684, 0.9976], ["N", 0.1638, 0.6658, 0.0141], ["N", 0.3309, 0.9988, 0.0141], ["N", 0.1637, 0.1733, 0.0133], ["N", 0.3351, 0.5031, 0.0149], ["N", 0.5024, 0.8366, 0.0154], ["N", 0.4956, 0.3323, 0.0129], ["N", 0.6631, 0.6654, 0.0125], ["N", 0.8321, 0.0026, 0.0125], ["N", 0.6657, 0.1686, 0.0148], ["N", 0.8297, 0.5006, 0.0135], ["N", 0.0031, 0.8384, 0.0136], ["N", 0.9934, 0.3322, 0.0133], ["Ga", 0.1653, 0.6663, 0.0555], ["Ga", 0.3331, 1.0, 0.0552], ["Ga", 0.1663, 0.1681, 0.0547], ["Ga", 0.3342, 0.4992, 0.0554], ["Ga", 0.5017, 0.8347, 0.056], ["Ga", 0.4997, 0.3342, 0.0542], ["Ga", 0.665, 0.6658, 0.0541], ["Ga", 0.8328, 0.0009, 0.0543], ["Ga", 0.6674, 0.1675, 0.0552], ["Ga", 0.8323, 0.4996, 0.0548], ["Ga", 0.0006, 0.8342, 0.055], ["Ga", 0.9985, 0.3324, 0.0546], ["N", 0.0, 0.5, 0.0685], ["N", 0.1667, 0.8333, 0.0685], ["N", 0.0, 0.0, 0.0685], ["N", 0.1667, 0.3333, 0.0685], ["N", 0.3333, 0.6667, 0.0685], ["N", 0.3333, 0.1667, 0.0685], ["N", 0.5, 0.5, 0.0685], ["N", 0.6667, 0.8333, 0.0685], ["N", 0.5, 0.0, 0.0685], ["N", 0.6667, 0.3333, 0.0685], ["N", 0.8333, 0.6667, 0.0685], ["N", 0.8333, 0.1667, 0.0685], ["Ga", 0.0, 0.5, 0.1099], ["Ga", 0.1667, 0.8333, 0.1099], ["Ga", 0.0, 0.0, 0.1099], ["Ga", 0.1667, 0.3333, 0.1099], ["Ga", 0.3333, 0.6667, 0.1099], ["Ga", 0.3333, 0.1667, 0.1099], ["Ga", 0.5, 0.5, 0.1099], ["Ga", 0.6667, 0.8333, 0.1099], ["Ga", 0.5, 0.0, 0.1099], ["Ga", 0.6667, 0.3333, 0.1099], ["Ga", 0.8333, 0.6667, 0.1099], ["Ga", 0.8333, 0.1667, 0.1099], ["N", 0.1667, 0.6667, 0.1234], ["N", 0.3333, 1.0, 0.1234], ["N", 0.1667, 0.1667, 0.1234], ["N", 0.3333, 0.5, 0.1234], ["N", 0.5, 0.8333, 0.1234], ["N", 0.5, 0.3333, 0.1234], ["N", 0.6667, 0.6667, 0.1234], ["N", 0.8333, 1.0, 0.1234], ["N", 0.6667, 0.1667, 0.1234], ["N", 0.8333, 0.5, 0.1234], ["N", 0.0, 0.8333, 0.1234], ["N", 1.0, 0.3333, 0.1234], ["Ga", 0.1667, 0.6667, 0.1648], ["Ga", 0.3333, 1.0, 0.1648], ["Ga", 0.1667, 0.1667, 0.1648], ["Ga", 0.3333, 0.5, 0.1648], ["Ga", 0.5, 0.8333, 0.1648], ["Ga", 0.5, 0.3333, 0.1648], ["Ga", 0.6667, 0.6667, 0.1648], ["Ga", 0.8333, 1.0, 0.1648], ["Ga", 0.6667, 0.1667, 0.1648], ["Ga", 0.8333, 0.5, 0.1648], ["Ga", 0.0, 0.8333, 0.1648], ["Ga", 1.0, 0.3333, 0.1648], ["N", 0.0, 0.5, 0.1784], ["N", 0.1667, 0.8333, 0.1784], ["N", 0.0, 0.0, 0.1784], ["N", 0.1667, 0.3333, 0.1784], ["N", 0.3333, 0.6667, 0.1784], ["N", 0.3333, 0.1667, 0.1784], ["N", 0.5, 0.5, 0.1784], ["N", 0.6667, 0.8333, 0.1784], ["N", 0.5, 0.0, 0.1784], ["N", 0.6667, 0.3333, 0.1784], ["N", 0.8333, 0.6667, 0.1784], ["N", 0.8333, 0.1667, 0.1784], ["Ga", 0.0, 0.5, 0.2198], ["Ga", 0.1667, 0.8333, 0.2198], ["Ga", 0.0, 0.0, 0.2198], ["Ga", 0.1667, 0.3333, 0.2198], ["Ga", 0.3333, 0.6667, 0.2198], ["Ga", 0.3333, 0.1667, 0.2198], ["Ga", 0.5, 0.5, 0.2198], ["Ga", 0.6667, 0.8333, 0.2198], ["Ga", 0.5, 0.0, 0.2198], ["Ga", 0.6667, 0.3333, 0.2198], ["Ga", 0.8333, 0.6667, 0.2198], ["Ga", 0.8333, 0.1667, 0.2198], ["N", 0.1667, 0.6667, 0.2333], ["N", 0.3333, 1.0, 0.2333], ["N", 0.1667, 0.1667, 0.2333], ["N", 0.3333, 0.5, 0.2333], ["N", 0.5, 0.8333, 0.2333], ["N", 0.5, 0.3333, 0.2333], ["N", 0.6667, 0.6667, 0.2333], ["N", 0.8333, 1.0, 0.2333], ["N", 0.6667, 0.1667, 0.2333], ["N", 0.8333, 0.5, 0.2333], ["N", 0.0, 0.8333, 0.2333], ["N", 1.0, 0.3333, 0.2333], ["H", 0.3333, 1.0, 0.2549], ["H", 0.1667, 0.1667, 0.2549], ["H", 0.3333, 0.5, 0.2549], ["H", 0.5, 0.8333, 0.2549], ["H", 0.6667, 0.6667, 0.2549], ["H", 0.6667, 0.1667, 0.2549], ["H", 0.8333, 0.5, 0.2549], ["H", 0.0, 0.8333, 0.2549], ["H", 1.0, 0.3333, 0.2549], ["O", 0.466, 0.52, 0.8424], ["O", 0.0571, 0.4815, 0.7449], ["N", 0.779, 0.3834, 0.7608], ["O", 0.9953, 0.671, 0.916], ["O", 0.8515, 0.1878, 0.6316], ["Si", 0.3404, 0.2884, 0.942], ["O", 0.9807, 0.3074, 0.9016], ["O", 0.1327, 0.4204, 0.9641], ["O", 0.3653, 0.0484, 0.882], ["O", 0.4562, 0.6053, 0.6857], ["O", 0.4185, 0.1326, 0.6599], ["Si", 0.0047, 0.3276, 0.6446], ["Si", 0.5553, 0.0317, 0.7024], ["N", 0.9883, 0.9663, 0.8643], ["O", 0.6006, 0.7185, 0.7369], ["Si", 0.4869, 0.4833, 0.6897], ["O", 0.2199, 0.7232, 0.8915], ["Mg", 0.3747, 0.9334, 0.8449], ["Si", 0.8025, 0.5292, 0.781], ["Si", 0.2089, 0.1806, 0.7912], ["N", 0.8065, 0.1721, 0.9567], ["O", 0.6915, 0.4944, 0.8078], ["O", 0.1908, 0.1053, 0.6501], ["N", 0.9516, 0.9283, 0.7188], ["O", 0.0469, 0.0885, 0.8093], ["Si", 0.507, 0.8379, 0.9507], ["Si", 0.1448, 0.0579, 0.9422], ["Mg", 0.5046, 0.4505, 0.8041], ["Si", 0.9324, 0.387, 0.8179], ["Si", 0.0058, 0.6792, 0.9501], ["O", 0.9234, 0.5192, 0.8053], ["O", 0.3841, 0.3421, 0.6733], ["Mg", 0.6886, 0.0149, 0.6474], ["Mg", 0.3087, 0.2435, 0.7398], ["N", 0.5121, 0.9885, 0.9624], ["O", 0.42, 0.6751, 0.8723], ["Si", 0.5235, 0.6918, 0.8467], ["O", 0.7616, 0.275, 0.8271], ["O", 0.7843, 0.9474, 0.7591], ["Si", 0.7171, 0.282, 0.7303], ["Si", 0.2202, 0.8124, 0.6993], ["Mg", 0.1074, 0.6884, 0.7604], ["N", 0.5081, 0.8884, 0.7638], ["N", 0.9702, 0.3094, 0.7907], ["O", 0.1335, 0.3167, 0.6314], ["O", 0.8052, 0.7366, 0.9007], ["N", 0.5552, 0.141, 0.7278], ["O", 0.6602, 0.1166, 0.6765], ["Si", 0.0079, 0.3037, 0.8687], ["O", 0.6461, 0.527, 0.6771], ["Si", 0.7264, 0.12, 0.8384], ["O", 0.6307, 0.5255, 0.9615], ["Si", 0.5439, 0.5624, 0.749], ["Mg", 0.8752, 0.061, 0.7216], ["Si", 0.6542, 0.5009, 0.6433], ["N", 0.1953, 0.8618, 0.7322], ["N", 0.6376, 0.2895, 0.9604], ["Mg", 0.8453, 0.7812, 0.7484], ["O", 0.6106, 0.1371, 0.9129], ["O", 0.6875, 0.7885, 0.857], ["Mg", 0.9628, 0.3566, 0.939], ["O", 0.9298, 0.683, 0.7693], ["Si", 0.3089, 0.1753, 0.6752], ["Si", 0.2879, 0.5163, 0.9507], ["Si", 0.288, 0.3872, 0.8368], ["O", 0.8783, 0.5915, 0.8661], ["O", 0.5945, 0.3048, 0.8701], ["Si", 0.9196, 0.3553, 0.761], ["Si", 0.642, 0.1467, 0.9483], ["Mg", 0.0756, 0.6274, 0.8609], ["N", 0.2253, 0.8769, 0.6336], ["O", 0.2344, 0.6478, 0.7831], ["O", 0.845, 0.2238, 0.7373], ["O", 0.1731, 0.2601, 0.7656], ["O", 0.4322, 0.9801, 0.8058], ["Mg", 0.0091, 0.4627, 0.7039], ["Mg", 0.7721, 0.3118, 0.6645], ["Si", 0.2911, 0.6632, 0.8147], ["Si", 0.1122, 0.9526, 0.7134], ["N", 0.3205, 0.2865, 0.8158], ["N", 0.0143, 0.4325, 0.8493], ["Mg", 0.3882, 0.006, 0.76], ["N", 0.2439, 0.1212, 0.7072], ["O", 0.0005, 0.0168, 0.9594], ["Si", 0.0153, 0.1039, 0.844], ["Mg", 0.8337, 0.0154, 0.9422], ["O", 0.8003, 0.6361, 0.6327], ["Mg", 0.2024, 0.4514, 0.7747], ["N", 0.458, 0.8318, 0.9171], ["O", 0.3668, 0.6804, 0.9649], ["O", 0.1606, 0.8001, 0.9604], ["N", 0.8851, 0.1444, 0.85], ["Si", 0.5283, 0.9115, 0.7983], ["Si", 0.3894, 0.9761, 0.6522], ["Mg", 0.1648, 0.6478, 0.6493], ["Si", 0.8274, 0.8697, 0.879], ["O", 0.2837, 0.544, 0.9174], ["Si", 0.6234, 0.406, 0.9402], ["O", 0.6864, 0.5704, 0.7589], ["Si", 0.6243, 0.8737, 0.7452], ["O", 0.4765, 0.3342, 0.9224], ["O", 0.327, 0.6645, 0.6309], ["Mg", 0.188, 0.0853, 0.8851], ["N", 0.1492, 0.2692, 0.8586], ["N", 0.475, 0.7589, 0.819], ["N", 0.6557, 0.8322, 0.9586], ["O", 0.6634, 0.3622, 0.6344], ["N", 0.9919, 0.4708, 0.6352], ["O", 0.9718, 0.5254, 0.961], ["O", 0.7883, 0.9533, 0.9025], ["O", 0.8893, 0.7158, 0.9621], ["Si", 0.8532, 0.6171, 0.8978], ["Mg", 0.8146, 0.7977, 0.6552], ["Si", 0.3417, 0.6901, 0.8993], ["O", 0.1376, 0.9537, 0.9181], ["O", 0.1569, 0.6483, 0.6908], ["O", 0.2313, 0.7374, 0.8355], ["O", 0.2802, 0.1081, 0.7728], ["N", 0.6739, 0.8349, 0.6368], ["N", 0.1098, 0.8642, 0.6818], ["O", 0.4259, 0.51, 0.7727], ["Mg", 0.882, 0.0943, 0.7879], ["O", 0.197, 0.2052, 0.9215], ["Mg", 0.2802, 0.8924, 0.9172], ["O", 0.9818, 0.9074, 0.632], ["Si", 0.5411, 0.153, 0.8811], ["N", 0.3943, 0.9091, 0.6854], ["Si", 0.1215, 0.9349, 0.6498], ["Mg", 0.7251, 0.7075, 0.9423], ["O", 0.524, 0.511, 0.6296], ["O", 0.5113, 0.9951, 0.6301], ["Mg", 0.6267, 0.9694, 0.8945], ["O", 0.2491, 0.4966, 0.8206], ["N", 0.587, 0.0508, 0.8605], ["O", 0.4741, 0.4403, 0.7238], ["O", 0.7396, 0.4868, 0.916], ["Mg", 0.7316, 0.4304, 0.8433], ["O", 0.7953, 0.3841, 0.7032], ["N", 0.2936, 0.1401, 0.9615], ["O", 0.9804, 0.3102, 0.6783], ["N", 0.3627, 0.425, 0.9617], ["O", 0.6949, 0.0197, 0.8099], ["Mg", 0.485, 0.6758, 0.649], ["O", 0.6455, 0.951, 0.7139]]}, "definitions": "The barrier for holes is the channel's valence edge less the insulator's, and that for electrons is the insulator's conduction edge less the channel's. By our own rule, the glass's valence edge passes over one filled level for every 20 anions, which in oxides usually puts it 0.2 to 0.7 eV under the highest, and with nitrogen can put it further. Its conduction edge passes over up to as many empty levels that are spread over fewer than ten atoms.", "run_times": ["r²SCAN and HSE06 on the channel's crystal (4 atoms): 11 s on 16 vCPUs (Intel Xeon).", "melt, quench and vibrations of the glass with PET-MAD, 6 runs (127 atoms): 1,802 to 2,136 s each on 4 vCPUs (AMD EPYC, Intel Xeon).", "r²SCAN relaxation of the glass in the DFT code, 6 runs (127 atoms): 93 to 500 s each on 16 vCPUs (AMD EPYC, Intel Xeon).", "levels of the glass in the DFT code, once with HSE06 and twice with dielectric-dependent PBE0, 6 runs (127 atoms): 211 to 695 s each on 16 vCPUs (AMD EPYC, Intel Xeon).", "melt and quench of the insulator on the channel with PET-MAD, 10 runs (312 atoms): 674 to 1,185 s each on 16 vCPUs (AMD EPYC, Intel Xeon).", "r²SCAN relaxation of the stack in the DFT code, 10 runs (402 atoms): 386 to 932 s each on 16 vCPUs (AMD EPYC, Intel Xeon)."]}